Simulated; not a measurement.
{"title": "Selective deposition: the packing of a layer of EtOH [ethanol] on amorphous SiO₂ with 4.1 OH per nm²", "series": [{"series": "Selective deposition: a layer of EtOH [ethanol] on each surface", "what_changes": "the surface"}, {"series": "Selective deposition: a layer of each inhibitor on amorphous SiO₂ with 4.1 OH per nm²", "what_changes": "the inhibitor"}], "layer": "a layer of C₂H₅O from EtOH, held by O–Si bonds, in place of some of the face's OH", "equation": "EtOH + OH* → C₂H₅O* + H₂O", "notation": "A star marks what is bound to the surface.", "method": {"slab": "The slab was cut from a glass that the learned potential PET-MAD-S 1.6 quenched from the melt, and that r²SCAN+rVV10 relaxed to zero stress. Its lower part is held, and the cut bonds there are capped with H or OH. That potential chose which silanols to condense, and annealed the top, and r²SCAN+rVV10 then chose among several forms. For this record DFT relaxed all but the 34 held atoms of the slab's 101 (Si₂₉H₁₂O₆₀), in a periodic cell of 12.05 by 12.04 Å at 91° (1.45 nm²) that is 27.5 Å high.", "dft": "Plane-wave PAW DFT, with a cutoff of 540 eV (around which the plane waves fade out), the Γ point alone, Gaussian smearing of 0.01 eV and a dipole correction. Each gas is one molecule in a box, at the same cutoff. Structures were converged on r²SCAN+rVV10's own forces, nearly always to 0.04 eV/Å, and to 0.1 unless a doubt says otherwise, by our optimiser, in which a learned potential only chooses the next point. Each energy is then a single point with a search for lower electronic states, magnetic ones included. The values in HSE06-D3(BJ), optB88-vdW, rev-vdW-DF2 and ωB97M-V are such single points on r²SCAN+rVV10's structures, and not those methods' own minima or saddles.", "form": "Its form is the product of a first reaction on the clean face: condensation of its O–H with the face's O–H group. Our rule on r²SCAN+rVV10's rates picked it as the likeliest to last, of the forms that were calculated.", "search": "Molecules were added one at a time, from 477 starts in all, which the potential PET-MAD (PET-MAD-S 1.6, learned from r²SCAN without spin), with D3(BJ) added, relaxed and ranked. In that search each took the lowest site that was left, and the earlier ones kept theirs, though DFT may have preferred other sites at each coverage. The best were also annealed from 450 K with a second learned potential. At each listed coverage DFT took a few steps from the best few of each search, and relaxed the lowest. A lower packing may exist."}, "known_errors": ["This method's transition states missed our check against measurements: r²SCAN+rVV10 put 18 of 19, mostly of small molecules on silicon and metals, lower against the gas than experiments do, and was off by 0.38 eV on average (76% of their mean size, or 3.7 decades in a rate at 250 °C), and rev-vdW-DF2 by 0.30 eV (59%). A second check judged r²SCAN+rVV10's mean errors by pass marks that we fixed beforehand. Its measurements are mostly of small molecules, and its desorptions mostly of weakly bound ones, near 200 K. The 55 free-energy barriers to desorption from metals were 22% off, mostly too high, which passes, but is no better than guessing one value for all (rev-vdW-DF2 was 30% off, mostly too low, and misses). Without Au and Ag r²SCAN+rVV10's error is 32%, which would miss. The 31 on bare oxides and graphite were 18% off, which passes (rev-vdW-DF2 was 29% off, and misses). The 20 prefactors of desorption were 1.5 decades off, mostly too high, which only just passes, but is no better than guessing one value for all. The 16 free-energy barriers to a first reaction on metals were 26% off, mostly too low, which misses (rev-vdW-DF2 was 26% off, mostly too low, and misses). The 14 free-energy barriers to a layer's decomposition on metals were 51% off, mostly too high, which misses, and is no better than guessing one value for all (rev-vdW-DF2 was 50% off, and misses). The worst was four times too high, in a perfect layer that left its fragments no free site, and 3 more layers gave no value. The 10 chances that a precursor reacts at a collision were 4.2 decades off, too high in 8, which misses, and is no better than guessing one value for all (rev-vdW-DF2 was 4.0 decades off, too high in 8, and misses). About half of those references are our estimates from the dose that saturates a face, whereas the calculation is for its best site. The 12 chances that H₂ or CH₄ reacts at a collision with a metal were 1.6 decades off, too high in 12, which passes (rev-vdW-DF2 was 1.0 decades off, too high in 10, and passes). The 43 full layers' densities were 27% off, which misses. On metals the outcome was right for 42 of 43 molecules that react on heating, and 18 of 27 that leave whole, which misses. Another 5 of its slowest cases hadn't ended. No rate was checked for a precursor of Mo, Ru or Hf, on a native oxide, or for any precursor on a layer.", "Of 30 random early layers that were searched again, twice as hard and from another seed, 28 (nine on conductors) were compared in r²SCAN+rVV10, as the other two had since been given another form. The full layer's count changed in 10 (36%), by one molecule in seven and by two in three, so its density is rough. At the same coverage the mean energy of adding moved by 0.05 eV on average (4% of its mean size), either way. The first molecule's moved by over 0.1 eV in five, and by 0.69 eV (32%) at most.", "This is one patch of 1.5 nm² of one glass, whose sites differ from each other and from other patches'. It has strained small rings, and hollows about 5 Å deep.", "Every molecule takes one form, that of the first on the clean face, and counts only if it lies about as close to the face as that. Later reactions, such as further bonds to the face or cross-links, are left out, as are the barriers to adding each molecule. The cell holds a whole number of molecules, so the density comes in steps of 0.69 per nm². A real layer has disorder and gaps that so small a cell can't show.", "Energies are electronic ones, extrapolated to no smearing, with no zero-point, thermal or entropy terms and no spin–orbit coupling. They hold for this slab and coverage, and the slab's size wasn't varied for this case.", "These are calculated steps on ideal slabs, and no forecast of whether or where a film grows, even where the methods agree. A rule that we built on such steps called 22 of 50 published cases of selective deposition rightly (44%), where always saying “no selectivity” gets 25.", "The SiO₂ slab isn't in its lowest form. The values here count from the slab as it was prepared, unless they say otherwise."], "coverages": {"about": "An energy of adding is the equation's, for each molecule that was added since the row before, and is negative where that is favourable. Heights are those of each molecule's top atom above the clean face's four highest heavy atoms. The hidden share and the widest opening (a circle's diameter) are of the molecules' van der Waals spheres, seen from straight above. The spacing is the mean distance to the nearest molecule's foot. Charges are Bader's, for each molecule's largest fragment. All but the energies are r²SCAN+rVV10's.", "in_order": [{"molecules": 0, "per_nm2": 0.0, "protons_on_the_face": {"O–H": 6}, "dipole_e_Å": -0.49, "levels_from_the_vacuum_eV": {"highest_filled": -8.16, "lowest_empty": -1.93}}, {"molecules": 1, "per_nm2": 0.7, "energy_of_adding_eV": {"r²SCAN+rVV10": -0.2, "rev-vdW-DF2": -0.21, "optB88-vdW": -0.29, "HSE06-D3(BJ)": -0.23, "ωB97M-V": -0.24}, "bonds_to_the_face": {"O–Si": {"for_each_molecule": 1.0, "mean_Å": 1.62}}, "hydrogen_bonds": {"the face's O–H to its O": {"for_each_molecule": 1.0, "mean_Å": 1.84}}, "heights_Å": [1.4], "spacing_Å": 12.0, "hidden_share": 0.14, "widest_opening_Å": 11.1, "charge_e": -0.8, "protons_on_the_face": {"O–H": 5}, "dipole_e_Å": -0.46, "levels_from_the_vacuum_eV": {"highest_filled": -8.04, "lowest_empty": -1.86}}, {"molecules": 2, "per_nm2": 1.4, "bonds_to_the_face": {"O–Si": {"for_each_molecule": 1.0, "mean_Å": 1.62}}, "hydrogen_bonds": {"the face's O–H to its O": {"for_each_molecule": 0.5, "mean_Å": 1.86}}, "heights_Å": [1.6, 2.1], "spacing_Å": 4.4, "hidden_share": 0.25, "widest_opening_Å": 8.9, "charge_e": -0.81, "protons_on_the_face": {"O–H": 4}, "dipole_e_Å": -0.53, "levels_from_the_vacuum_eV": {"highest_filled": -7.82, "lowest_empty": -1.93}}, {"molecules": 3, "per_nm2": 2.1, "bonds_to_the_face": {"O–Si": {"for_each_molecule": 1.0, "mean_Å": 1.62}}, "hydrogen_bonds": {"the face's O–H to its O": {"for_each_molecule": 0.7, "mean_Å": 1.89}}, "heights_Å": [1.2, 1.5, 2.0], "spacing_Å": 4.5, "hidden_share": 0.41, "widest_opening_Å": 6.8, "charge_e": -0.81, "protons_on_the_face": {"O–H": 3}, "dipole_e_Å": -0.22, "levels_from_the_vacuum_eV": {"highest_filled": -7.41, "lowest_empty": -1.54}}, {"molecules": 4, "per_nm2": 2.8, "bonds_to_the_face": {"O–Si": {"for_each_molecule": 1.0, "mean_Å": 1.62}}, "hydrogen_bonds": {"the face's O–H to its O": {"for_each_molecule": 0.5, "mean_Å": 1.94}}, "heights_Å": [0.9, 1.7, 2.1, 2.3], "spacing_Å": 4.3, "hidden_share": 0.51, "widest_opening_Å": 4.5, "charge_e": -0.82, "protons_on_the_face": {"O–H": 2}, "dipole_e_Å": -0.11, "levels_from_the_vacuum_eV": {"highest_filled": -7.13, "lowest_empty": -1.41}}, {"molecules": 5, "per_nm2": 3.4, "is": "the full layer", "bonds_to_the_face": {"O–Si": {"for_each_molecule": 1.0, "mean_Å": 1.61}}, "hydrogen_bonds": {"the face's O–H to its O": {"for_each_molecule": 0.2, "mean_Å": 2.04}}, "heights_Å": [1.4, 1.6, 2.0, 2.5, 3.1], "spacing_Å": 3.8, "hidden_share": 0.62, "widest_opening_Å": 4.2, "charge_e": -0.82, "protons_on_the_face": {"O–H": 1}, "dipole_e_Å": 0.1, "levels_from_the_vacuum_eV": {"highest_filled": -6.82, "lowest_empty": -1.16}}, {"molecules": 6, "per_nm2": 4.1, "is": "one more than the full layer", "bonds_to_the_face": {"O–Si": {"for_each_molecule": 1.0, "mean_Å": 1.62}}, "heights_Å": [1.1, 1.4, 1.8, 2.3, 2.4, 2.9], "spacing_Å": 3.2, "hidden_share": 0.71, "widest_opening_Å": 3.6, "charge_e": -0.82, "dipole_e_Å": 0.14, "levels_from_the_vacuum_eV": {"highest_filled": -6.65, "lowest_empty": -1.09}}]}, "full_layer": {"criterion": "By our own criterion the layer is full once further molecules would each gain over 0.5 eV less than the first, on average. That is the least limit that we use.", "molecules": 5, "per_nm2": 3.4, "count_by_each_method_among_the_listed_coverages": {"r²SCAN+rVV10": 5, "rev-vdW-DF2": 5, "optB88-vdW": 5, "HSE06-D3(BJ)": 5, "ωB97M-V": 5}}, "values": [{"quantity": "the energy of adding the first molecule", "eV": {"r²SCAN+rVV10": -0.2, "rev-vdW-DF2": -0.21, "optB88-vdW": -0.29, "HSE06-D3(BJ)": -0.23, "ωB97M-V": -0.24}, "agreement": "The slab's 5 methods with dispersion agree on the sign, and span 0.09 eV, or 45% of r²SCAN+rVV10's value."}, {"quantity": "the mean energy of adding a molecule, up to the full layer", "eV": {"r²SCAN+rVV10": -0.1, "rev-vdW-DF2": -0.1, "optB88-vdW": -0.2, "HSE06-D3(BJ)": -0.12, "ωB97M-V": -0.16}, "agreement": "The slab's 5 methods with dispersion agree on the sign, and span 0.10 eV, or 100% of r²SCAN+rVV10's value."}], "structure": {"about": "The full layer as r²SCAN+rVV10 relaxed it, in Å, without the hydrogens on carbon. The vacuum lies along +z.", "cell_in_the_plane": [[12.05, 0.0], [-0.18, 12.04]], "molecules": ["C 12.66 3.84 17.46; C 12.81 4.73 16.25; O 11.52 5.23 15.89", "C 12.19 -0.99 16.94; C 12.35 0.26 16.11; O 11.07 0.88 15.88", "C 8.03 9.16 16.70; C 7.42 9.25 15.32; O 7.22 10.62 14.99", "C 8.78 3.01 17.86; C 7.42 2.53 17.42; O 7.13 2.95 16.09", "C 5.17 5.83 16.59; C 5.92 5.76 15.29; O 7.31 6.01 15.55"], "atoms_of_the_face_that_they_are_bonded_to": "Si 5.94 11.37 14.39; Si 10.23 0.73 14.50; Si 8.52 5.70 14.53; Si 7.33 1.99 14.82; Si 11.27 6.50 14.89"}, "notes_on_the_results": {"doubts": ["By r²SCAN+rVV10 this form wouldn't be taken up in 100 s at 100 Pa and then stay for a second, between 100 and 300 °C, so the layer may not form."]}, "run_times": ["search for a layer's packing with the learned potential PET-MAD and D3(BJ), 7 runs (109 to 157 atoms): 2 to 363 s each on 32 vCPUs (Intel Xeon).", "r²SCAN+rVV10 relaxation, with the learned potential PET-MAD choosing the steps, 3 runs (101 to 125 atoms): 23 to 48 s each on 16 vCPUs (AMD EPYC).", "r²SCAN+rVV10 single point, with a search for lower electronic states, 9 runs (101 to 137 atoms): 42 to 82 s each on 16 vCPUs (AMD EPYC, Intel Xeon).", "anneals by molecular dynamics, and relaxations with a learned potential, and not DFT, 6 runs (107 to 137 atoms): 90 to 197 s each on one shared H100.", "r²SCAN+rVV10 start of a relaxation, with the learned potential PET-MAD choosing the steps, 30 runs (107 to 137 atoms): 28 to 96 s each on 16 vCPUs (AMD EPYC, Intel Xeon).", "r²SCAN+rVV10 relaxation of a molecule in the DFT code, with the learned potential PET-MAD choosing the steps, 2 runs (3 to 9 atoms): 11 to 31 s each on 8 vCPUs (AMD EPYC).", "r²SCAN+rVV10 single point of a molecule in the DFT code, with a search for lower electronic states, 2 runs (3 to 9 atoms): 17 s each on 8 vCPUs (AMD EPYC).", "search for a layer's weakest molecule with the learned potential PET-MAD and D3(BJ) (141 atoms): 98 s on 16 vCPUs (AMD EPYC).", "rev-vdW-DF2 single point, with a search for lower electronic states, 8 runs (101 to 137 atoms): 35 to 46 s each on 16 vCPUs (AMD EPYC).", "optB88-vdW single point, with a search for lower electronic states, 8 runs (101 to 137 atoms): 28 to 61 s each on 16 vCPUs (AMD EPYC, Intel Xeon).", "HSE06-D3(BJ) single point, with a search for lower electronic states, 8 runs (101 to 137 atoms): 12 to 17 s each on one H200.", "ωB97M-V single point, with a search for lower electronic states, 8 runs (101 to 137 atoms): 22 to 29 s each on one H200.", "rev-vdW-DF2 single point of a molecule in the DFT code, with a search for lower electronic states, 2 runs (3 to 9 atoms): 14 to 18 s each on 8 vCPUs (AMD EPYC).", "optB88-vdW single point of a molecule in the DFT code, with a search for lower electronic states, 2 runs (3 to 9 atoms): 14 to 17 s each on 8 vCPUs (AMD EPYC).", "HSE06-D3(BJ) single point of a molecule in the DFT code, with a search for lower electronic states, 2 runs (3 to 9 atoms): 10 to 16 s each on 8 vCPUs (AMD EPYC).", "ωB97M-V single point of a molecule in the DFT code, with a search for lower electronic states, 2 runs (3 to 9 atoms): 30 to 41 s each on 8 vCPUs (AMD EPYC)."]}